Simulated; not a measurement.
{"formula": "ZnMnScS4", "space_group": "Imma", "property": "relaxed structure and formation energy", "method": {"name": "r²SCAN", "program": "dft", "known_error": "On magnetic metals in our tests, it missed measured formation enthalpies by 0.08 eV per atom and volumes by 2% on average. Its competing phases and elements may have used any of our builds. Put on one zero, their energies agreed within 0.13 meV per atom in nine of ten, but about one magnetic run in fifty ended in another state."}, "notes": ["A learned potential took the relaxation's first steps, and DFT finished it. No distortion of lower symmetry was looked for, except any that an order of spins or orbitals brings, so the crystal may be unstable against one.", "The hull is built from a list of measured and predicted phases of these elements, in the same method. Most of those were relaxed by a learned potential and then loosely by DFT, which in a few left the potential's cell as it was.", "In our tests the cohesive energies of 22 transition metals missed by 0.4 eV per atom on average, and a compound carries its elements' errors in proportion.", "The states at the Fermi level are averaged over about 0.1 eV.", "A label such as S1 counts that element's sites, in the structure's order.", "Our list of phases has no other structure of this formula, so none was compared.", "Without a U, r²SCAN can turn an insulating sulfide or selenide with moments into a metal, as r²SCAN did GaV₄S₈ in our tests, though most such metals had no gap in HSE06 either.", "r²SCAN can give a metal moments that are too large, or that the real one lacks, and can choose the wrong order."], "caution": "Some of these results are doubtful; see the notes after them.", "structure": {"cell": {"a": 7.368, "b": 7.365, "c": 10.079}, "sites": [["Zn", "4e", 0, 0.25, 0.6268], ["Mn", "4a", 0, 0, 0], ["Sc", "4c", 0.25, 0.25, 0.25], ["S", "8h", 0, 0.0089, 0.239], ["S", "8i", 0.2316, 0.25, 0.9976]], "relaxed_in": "r²SCAN", "before_relaxation": {"source": "a calculated one from the Alexandria database", "space_group": "Imma", "cell": {"a": 7.379, "b": 7.381, "c": 10.127}, "sites": [["Zn", "4e", 0, 0.25, 0.6263], ["Mn", "4a", 0, 0, 0], ["Sc", "4c", 0.25, 0.25, 0.25], ["S", "8h", 0, 0.009, 0.2379], ["S", "8i", 0.2285, 0.25, 0.9977]]}}, "values": {"formation_energy_eV_per_atom": -1.349, "energy_above_hull_meV_per_atom": 50, "cohesive_energy_eV_per_atom": 4.28, "band_gap_eV": 0.0, "states_at_fermi_level_per_eV_per_atom": 0.18, "unenhanced_sommerfeld_coefficient_mJ_per_K2_per_mol_of_atoms": 0.42, "density_g_per_cm3": 3.56, "volume_Å3_per_atom": 19.53, "magnetic_order": "ferromagnetic", "kind_of_order_is_decided_in_this_method": true, "net_moment_μB_per_formula_unit": 4.0, "dimensions_of_bonding": 3, "is_polar": false, "nearest_neighbours_Å": {"Zn–S": 2.34, "Mn–S": 2.41, "Sc–S": 2.55}, "neighbours": {"Zn": "4 S at 2.34 Å [ZnS₄ tetrahedron, angles 108 to 115°]", "Mn": "6 S (2 at 2.41 and 4 at 2.51 Å) [MnS₆ octahedron, angles 86 to 94°]", "Sc": "6 S (2 at 2.55 and 4 at 2.56 Å) [ScS₆ octahedron, angles 85 to 95°]", "S1": "1 Zn at 2.34 Å, 1 Mn at 2.41 Å and 2 Sc at 2.56 Å", "S2": "1 Zn at 2.34 Å, 2 Mn at 2.51 Å and 1 Sc at 2.55 Å"}, "shortest_distances_of_other_pairs_Å": {"Mn–Sc": 3.62, "Mn–Mn": 3.68, "Sc–Sc": 3.68}, "lowest_mixture_of_other_formulas": [{"formula": "MnSc2S4", "space_group": "Fd-3m", "share_of_atoms": 0.5, "formation_energy_eV_per_atom": -1.903, "structure_is_from": "the Materials Project"}, {"formula": "ZnS", "space_group": "F-43m", "share_of_atoms": 0.286, "formation_energy_eV_per_atom": -0.982, "structure_is_from": "the Materials Project"}, {"formula": "MnS2", "space_group": "P-3m1", "share_of_atoms": 0.214, "formation_energy_eV_per_atom": -0.782, "structure_is_by_analogy": true}], "energy_above_that_mixture_meV_per_atom": 50}, "notes_on_the_results": {"notes": ["In a separate calculation of its elastic constants at 0 K, a strain lowered the structure's energy, so it came out mechanically unstable. These values are for it undistorted.", "Through its 4 S, Zn shares corners with 6 Mn and 6 Sc. Through its 6 S, Mn shares edges with 2 Mn and 4 Sc, and corners with 6 Zn. Through its 6 S, Sc shares edges with 4 Mn and 2 Sc, and corners with 6 Zn.", "The formation energy is relative to hcp Zn, antiferromagnetic δ-Mn (lower in r²SCAN than its usual form), hcp Sc (ferromagnetic in r²SCAN, unlike the real metal; the moments lower that metal by about 40 meV per Sc atom) and orthorhombic S₈.", "It has no gap, as the valence and conduction bands overlap, by at least 0.59 eV."]}, "run_times": {"relaxation_and_ground_state": ["The learned potential PET-OMat, first guess at the structure, which DFT may not use (14 atoms): 9 s on 4 vCPUs (Intel Xeon).", "r²SCAN single point (14 atoms, 48 k-points, spin-polarised): 23 s on 4 vCPUs (AMD EPYC).", "r²SCAN single point, 18 runs (spin-polarised): from 9 s (14 atoms, 192 k-points, light settings) to 1.8 min (56 atoms, 96 k-points) on 16 vCPUs (AMD EPYC), summing to 10 min.", "r²SCAN relaxation, 4 runs (spin-polarised): from 14 s (14 atoms, 5×5×5 k-mesh, 5 steps) to 2.9 min (56 atoms, 96 k-points, 4 steps) on 16 vCPUs (AMD EPYC), summing to 5.1 min.", "r²SCAN single point with band energies, 4 runs (14 atoms, 384 k-points, spin-polarised): from 17 s (bands at 26 k-points) to 30 s (bands at 153 k-points) on 16 vCPUs (AMD EPYC), summing to 85 s.", "Together these used 4.5 vCPU-hours."]}}